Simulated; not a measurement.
{"formula": "MgCdSi2As4", "space_group": "I-4", "property": "surface energy and band edges", "of": {"face": "(0 0 1)", "terminations": ["2 As, with MgSi at 1.33 Å beneath it as cut", "CdSi, with 2 As at 1.38 Å beneath it as cut"]}, "method": {"name": "r²SCAN on a slab", "program": "dft"}, "notes": ["The cut breaks 5.7 Cd–As (2.66 Å) and 5.7 Si–As (2.36 Å) bonds per nm², for the two new faces together.", "The slab's two sides differ, so its energy and stress are their means, and any pair of numbers is in the order of the terminations.", "The slab is bare and stoichiometric. A learned potential (PET-OMat) chose its cut.", "The remaining notes are on the crystal's structure and ground state.", "The gap in r²SCAN is typically 20 to 30% too narrow, by our tests."], "caution": "Some of these results are doubtful; see the notes after them.", "structure": {"cell": {"a": 5.913, "c": 10.823}, "sites": [["Mg", "2a", 0, 0, 0], ["Cd", "2c", 0, 0.5, 0.25], ["Si", "2b", 0, 0, 0.5], ["Si", "2d", 0, 0.5, 0.75], ["As", "8g", 0.2114, 0.2535, 0.6229]], "relaxed_in": "r²SCAN", "starting_structure": "a calculated one from the Open Quantum Materials Database", "slab": {"atoms": 64, "thickness_A": 21.6, "surface_cell": {"a": 8.36, "b": 8.36, "gamma": 90.0}}}, "values": {"mean_surface_energy_J_per_m2": null, "ionisation_energy_eV": null, "electron_affinity_eV": null}, "ground_state": {"method": "r²SCAN", "program": "dft", "energy_above_hull_meV_per_atom": 0, "magnetic_order": "none"}, "notes_on_the_results": {"notes": ["As cut, the slab has an electric field inside, from a polar cut or from charge that passes between its sides, and it wasn't relaxed. Another termination of this face needn't have one. Such a field tilts a slab's levels, and makes its energy depend on its thickness. So its figures are unreliable, and none is given as a value."], "on_the_method": {"known_error": "None applies, since it gives no value."}}, "run_times": {"this_property": ["The learned potential PET-OMat, first guess at the structure, which DFT may not use (8 atoms): 9 s on 4 vCPUs (AMD EPYC).", "The learned potential PET-OMat, screening and relaxations of candidate slabs, 3 runs (at most 128 atoms): from 55 s (1 face) to 3.8 min (14 faces) on 16 vCPUs (Intel Xeon), summing to 5.6 min.", "r²SCAN single point, 28 runs: from 15 s (48 atoms, 4 k-points, cell with vacuum) to 3.0 min (64 atoms, 40 k-points, cell with vacuum) on 16 vCPUs (AMD EPYC), summing to 27 min.", "r²SCAN single point, 7 runs: from 10 s (8 atoms, 54 k-points) to 41 s (24 atoms, 9 k-points, cell with vacuum) on 4 vCPUs (AMD EPYC), summing to 2.6 min.", "r²SCAN relaxation in a fixed cell, 11 runs (cell with vacuum): from 25 s (24 atoms, 9 k-points, 5 steps) to 6.9 min (64 atoms, 24 k-points, 16 steps) on 16 vCPUs (AMD EPYC), summing to 19 min.", "r²SCAN single point with band energies, 4 runs (cell with vacuum): from 43 s (40 atoms, 9 k-points, bands at 20 k-points) to 2.7 min (64 atoms, 15 k-points, bands at 22 k-points) on 16 vCPUs (AMD EPYC), summing to 7.3 min.", "r²SCAN single point with band energies (8 atoms, 4×4×4 k-mesh, bands at 1 k-point): 7 s on 4 vCPUs (AMD EPYC).", "HSE06 single point with band energies (8 atoms, 4×4×4 k-mesh, bands at 4 k-points): 26 s on 16 vCPUs (AMD EPYC).", "HSE06 single point, 5 runs (cell with vacuum): from 2.9 min (24 atoms, 4 k-points) to 53 min (48 atoms, 6 k-points) on 16 vCPUs (AMD EPYC), summing to 2.9 h.", "Together these used 63 vCPU-hours.", "These runs were for 7 cuts of its faces together."]}}